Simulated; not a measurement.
{"formula": "BaCu8P4", "space_group": "I4/m", "property": "plasma frequency and Fermi velocity", "method": {"name": "r²SCAN", "program": "The DFT code and BoltzTraP2 26.3.1", "known_error": "In our tests on 28 metals, its plasma frequencies missed the measured ones by 13% in the median and were mostly too high, most of all in the magnets Fe and FeSn, at 1.7 and 2.6 times the measured."}, "notes": ["BoltzTraP2 interpolated the bands from 1076 irreducible k-points. The sums over the Fermi surface are at 300 K, without spin–orbit coupling. The plasma frequency is Drude's, unscreened. All electrons are taken to have one mean free path λ, which isn't calculated. Correlations that make electrons heavier are left out."], "values": {"plasma_frequency_eV": 3.37, "rms_fermi_velocity_1e5_m_per_s": 4.74, "resistivity_times_mean_free_path_1e-16_ohm_m2": 21.3, "lowest_plasma_frequency_eV": 2.69, "highest_plasma_frequency_eV": 4.43, "resistivity_times_mean_free_path_along_best_axis_1e-16_ohm_m2": 12.5, "resistivity_times_mean_free_path_along_worst_axis_1e-16_ohm_m2": 32.8}, "structure": {"cell": {"a": 10.145, "c": 3.835}, "sites": [["Ba", "2a", 0, 0, 0], ["Cu", "8h", 0.0128, 0.3664, 0], ["Cu", "8h", 0.2286, 0.6604, 0], ["P", "8h", 0.233, 0.4235, 0]], "relaxed_in": "r²SCAN", "starting_structure": "a measured one from the Crystallography Open Database"}, "ground_state": {"method": "r²SCAN", "program": "dft", "energy_above_hull_meV_per_atom": 0, "magnetic_order": "none"}, "notes_on_the_results": {"notes": ["The plasma frequency is 2.69 eV in the ab plane and 4.43 along c, with a root mean square of 3.37.", "The resistivity times λ is 32.8 × 10⁻¹⁶ Ω m² in the ab plane and 12.5 along c, with a harmonic mean of 21.3."]}, "run_times": {"this_property": ["r²SCAN single point with band energies, 8 runs (13 atoms, 320 k-points): from 12 s (bands at 56 k-points) to 24 s (bands at 538 k-points) on 16 vCPUs (AMD EPYC), summing to 2.5 min.", "BoltzTraP2, band interpolation and Boltzmann transport, 4 runs (13 atoms, 6 bands): from 3 s (56 irreducible k-points) to 7 s (1,076 irreducible k-points) on 4 vCPUs (AMD EPYC), summing to 17 s.", "Together these used 41 vCPU-minutes."]}}